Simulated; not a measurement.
{"formula": "Cd2OS", "space_group": "Cm", "property": "quasiparticle band gap", "method": {"name": "G₀W₀ from r²SCAN with the DFT code's correction for the incomplete basis, without phonons or spin–orbit coupling, but for the values that name the coupling", "program": "The DFT code, with the basis correction from", "known_error": "In our tests on 12 compounds of Cd, G₀W₀ from r²SCAN with the basis correction and the self-energy's diagonal alone missed 12 measured band gaps by 0.1 eV on average (by 4% in the median) and by 0.3 at worst, and was too wide in 5 and too narrow in 7. Spin–orbit coupling was included in those tests. No compound in those tests contains O, or has a measured gap over 2.58 eV, so the error may be larger here."}, "notes": ["For the gap with spin–orbit coupling, each band edge is moved as the coupling moves it in r²SCAN."], "caution": "The crystal's structure or ground state is in some doubt; see the notes after the results.", "structure": {"cell": {"a": 12.881, "b": 3.899, "c": 6.564, "beta": 102.65}, "sites": [["Cd", "2a", 0, 0, 0], ["Cd", "2a", 0.2127, 0, 0.697], ["Cd", "2a", 0.4479, 0, 0.4121], ["Cd", "2a", 0.7349, 0, 0.1439], ["O", "2a", 0.1714, 0, 0.003], ["O", "2a", 0.9079, 0, 0.2484], ["S", "2a", 0.4148, 0, 0.7768], ["S", "2a", 0.6493, 0, 0.4601]], "relaxed_in": "r²SCAN", "starting_structure": "a calculated one from the Alexandria database"}, "values": {"band_gap_eV": 1.38, "gap_type": "direct", "valence_top_at": "Γ", "conduction_bottom_at": "Γ", "least_direct_gap_eV": 1.38, "numerical_error_eV": 0.25, "quasiparticle_weight_at_valence_top": 0.73, "quasiparticle_weight_at_conduction_bottom": 0.79, "gap_between_the_same_states_in_r²SCAN_eV": 0.56, "gap_between_the_same_states_with_bare_exchange_eV": 6.7, "band_gap_with_spin_orbit_eV": 1.38, "least_direct_gap_with_spin_orbit_eV": 1.38}, "ground_state": {"method": "r²SCAN", "program": "dft", "energy_above_hull_meV_per_atom": 82, "band_gap_eV": 0.56, "magnetic_order": "none"}, "notes_on_the_results": {"notes": ["On 200 k-points, with the screening and the empty bands cut off at 100 eV, G₀W₀'s gap is an unconverged 1.00 eV between the final edge states. Extrapolating the mesh, from 96 and 200 points, changes that by +0.05 eV. The DFT code's own correction for the incomplete basis, taken from two further runs on 96 k-points, one without it and one with it and with the program's own choice of bands and screening cutoff, changes it by +0.33 eV. The numerical error is about ±0.25 eV, mostly from the basis. The basis's share of that error isn't measured for this crystal, but is taken as 40% of the correction, and at least 0.25 eV.", "The compact d levels of Cd converge very slowly with the basis in GW, so where they form a band edge, the gap rests on the DFT code's correction for that basis, and may be off by a few tenths of an eV. Its accuracy isn't established for Cd, where the error may be larger.", "Spin–orbit coupling changes r²SCAN's gap by under 0.02 eV.", "As is usual, this G₀W₀ takes only the self-energy's diagonal, and linearises the quasiparticle equation. The weights Z are from the runs without the basis correction.", "The DFT code gives the quasiparticle levels and their correction for the basis, and our own scripts extrapolate them in k-points and interpolate them onto a denser mesh of k-points.", "The remaining notes are on the crystal's structure and ground state.", "Another structure of this formula, one from Alexandria in space group I-42d, lies 10 meV per atom below the crystal."]}, "run_times": {"this_property": ["G₀W₀@r²SCAN quasiparticle energies with their ground state, 2 runs (8 atoms, 417 bands, 100 eV screening cutoff): 21 s (48 k-points) and 48 s (96 k-points) on 16 vCPUs (AMD EPYC).", "G₀W₀@r²SCAN quasiparticle energies with their ground state (8 atoms, 200 k-points, 417 bands, 100 eV screening cutoff): 2.3 min on 60 vCPUs (Intel Xeon).", "r²SCAN single point with band energies, 3 runs (8 atoms, 128 k-points): from 13 s (bands at 1 k-point) to 19 s (bands at 56 k-points) on 4 vCPUs (AMD EPYC), summing to 49 s.", "G₀W₀@r²SCAN quasiparticle energies without the basis correction, with their ground state (8 atoms, 96 k-points, 417 bands, 100 eV screening cutoff): 3.8 min on 4 vCPUs (Intel Xeon).", "G₀W₀@r²SCAN quasiparticle energies with the basis correction, with their ground state (8 atoms, 96 k-points, 271 bands, 100 eV screening cutoff): 3.8 min on 4 vCPUs (Intel Xeon).", "r²SCAN+SOC single point with band energies (8 atoms, 96 k-points, with a search for the band edges over many further k-points): 17 s on 16 vCPUs (AMD EPYC).", "Together these used 3.3 vCPU-hours."]}}